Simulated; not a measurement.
{"formula": "SmDyBr3", "space_group": "C2/m", "property": "relaxed structure and formation energy", "method": {"name": "r²SCAN+rVV10", "program": "our DFT code"}, "notes": ["A learned potential took the relaxation's first steps, and DFT finished it. No distortion of lower symmetry was looked for, except any that an order of spins or orbitals brings, so the crystal may be unstable against one.", "The hull is built from a list of measured and predicted phases of these elements, in the same method. Most of those were relaxed by a learned potential and then loosely by DFT, which in a few left the potential's cell as it was.", "A label such as Br1 counts that element's sites, in the structure's order.", "Our list of phases has no other structure of this formula, so none was compared.", "Sm and Dy are calculated as trivalent, with their 4f electrons held in the core, so those moments and levels are left out. Their PAW files are pslibrary's, regenerated with an added f projector that was set by agreement with VASP."], "structure": {"cell": {"a": 16.235, "b": 3.927, "c": 10.768, "beta": 118.99}, "sites": [["Sm", "4i", 0.136, 0, 0.2882], ["Dy", "4i", 0.4174, 0, 0.0481], ["Br", "4i", 0.0505, 0, 0.7366], ["Br", "4i", 0.2269, 0, 0.1156], ["Br", "4i", 0.3441, 0, 0.4869]], "relaxed_in": "r²SCAN+rVV10", "before_relaxation": {"source": "a calculated one from the Alexandria database", "space_group": "C2/m", "cell": {"a": 18.386, "b": 3.944, "c": 11.558, "beta": 124.19}, "sites": [["Sm", "4i", 0.1374, 0, 0.2855], ["Dy", "4i", 0.4277, 0, 0.0416], ["Br", "4i", 0.0344, 0, 0.7472], ["Br", "4i", 0.2122, 0, 0.1184], ["Br", "4i", 0.3347, 0, 0.4931]]}}, "values": {"formation_energy_eV_per_atom": -1.773, "energy_above_hull_meV_per_atom": 0, "band_gap_eV": 0.76, "gap_is_direct": false, "least_direct_gap_eV": 0.83, "density_g_per_cm3": 6.11, "volume_Å3_per_atom": 30.02, "magnetic_order_without_4f_moments": "none", "dimensions_of_bonding": 3, "is_polar": false, "nearest_neighbours_Å": {"Sm–Br": 2.88, "Dy–Br": 2.89}, "neighbours": {"Sm": "5 Br at 2.88 to 3.01 Å and 4 Dy (2 at 3.77 and 2 at 3.83 Å)", "Dy": "5 Br (2 at 2.89, 2 at 2.91 and 1 at 3.50 Å), 1 Dy at 3.31 Å and 4 Sm (2 at 3.77 and 2 at 3.83 Å)", "Br1": "2 Dy at 2.89 Å and 1 Sm at 2.91 Å", "Br2": "1 Sm at 2.88 Å and 3 Dy (2 at 2.91 and 1 at 3.50 Å)", "Br3": "3 Sm (1 at 3.00 and 2 at 3.01 Å)"}, "shortest_distances_of_other_pairs_Å": {"Sm–Sm": 3.93}, "lowest_mixture_of_other_formulas": [{"formula": "Dy2Br3", "space_group": "C2/m", "share_of_atoms": 0.5, "formation_energy_eV_per_atom": -1.757, "structure_is_by_analogy": true}, {"formula": "Sm2Br3", "space_group": "C2/m", "share_of_atoms": 0.5, "formation_energy_eV_per_atom": -1.786, "structure_is_by_analogy": true}], "energy_above_that_mixture_meV_per_atom": -2}, "notes_on_the_results": {"notes": ["Through its 5 Br, Sm shares edges with 2 Sm, and corners with 2 Sm (Sm–Br–Sm 81°) and 5 Dy. Through its 5 Br, Dy shares edges with 4 Dy, and corners with 5 Sm.", "The crystal's strongest bonds, judged by their lengths, formed layers before its relaxation, and now form a three-dimensional network. A bond that joins them, Dy–Br, has shortened from 4.52 to 3.50 Å.", "The formation energy is relative to rhombohedral Sm, hcp Dy (taken without spin, though weak 5d moments would lower that metal by about 20 meV per atom in r²SCAN with 4f frozen) and solid Br₂.", "Holding 4f in the core leaves false steps in formation energy from one lanthanide to the next. The energy above the hull mostly cancels these steps. A frozen 4f shell overstates the lanthanides' contraction. In our r²SCAN tests against measured cells, insulators' volumes were typically 2% too large with Pr or Nd and 1 to 2% too small with Dy to Tm, against 0.5% too large with Y, La or Lu. Sm's empty 4f level may really lie below the conduction band, and narrow the gap. Sm is really divalent in salts such as its diiodide, but is held trivalent here. This crystal's salt-forming anions can't take three electrons from each Sm, so it may really hold Sm²⁺, with another gap, volume and energy, or lie above a mixture that does. Dy is really divalent in salts such as its diiodide, but is held trivalent here. This crystal's salt-forming anions can't take three electrons from each Dy, so it may really hold Dy²⁺, with another gap, volume and energy, or lie above a mixture that does.", "No moments survive from a start with parallel spins.", "The band gap is indirect, from a point near k = (0, 0.3, 0) to a point near k = (0, 0.41, 0). At their nearest, the two edges' k-points lie 0.17 Å⁻¹ apart. The least direct gap lies at a point near k = (0.01, 0.36, 0). Here k is in the reciprocal axes of the conventional cell."], "on_the_method": {"known_error": "On compounds with a large volume per atom in our tests, it missed measured formation enthalpies by 0.06 eV per atom and volumes by 1.7% on average. Its competing phases and elements may have used any of our builds. Put on one zero, their energies agreed within 0.13 meV per atom in nine of ten, but about one magnetic run in fifty ended in another state."}}, "run_times": {"relaxation_and_ground_state": ["The learned potential PET-OMat, first guess at the structure, which DFT may not use (10 atoms): 6 s on 4 vCPUs (AMD EPYC).", "Our DFT code, r²SCAN+rVV10 single point (10 atoms, 36 k-points, spin-polarised): 42 s on 4 vCPUs (Intel Xeon).", "Our DFT code, r²SCAN+rVV10 single point, 2 runs (10 atoms): 8 s (144 k-points) and 9 s (160 k-points) on 16 vCPUs (Intel Xeon).", "Our DFT code, r²SCAN+rVV10 relaxation, 2 runs (10 atoms, 81 k-points): 14 s (2 steps) and 20 s (8 steps) on 16 vCPUs (Intel Xeon).", "Our DFT code, r²SCAN+rVV10 single point with band energies, 2 runs (10 atoms, 81 k-points): 10 s (bands at 57 k-points) and 13 s (bands at 133 k-points) on 16 vCPUs (Intel Xeon).", "Our DFT code, r²SCAN+rVV10 single point with band energies, 2 runs (10 atoms, 81 k-points, bands at 15 k-points): 23 to 33 s each on 4 vCPUs (Intel Xeon).", "Together these used 27 vCPU-minutes."]}}